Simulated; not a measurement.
{"series": "Core levels after a step on α-cristobalite SiO₂(101) with 4.9 single silanols per nm²: first AlEt₃ monomer binds at O–H and loses Et as C₂H₆; and in this step HY replaces the grafted group's Et with Y, releasing C₂H₆", "what_changes": "the molecule HY", "about": "These values are gathered from the members' own records, and the series may have further members that aren't given here. A pair of members is compared in the methods that have both. The methods disagree on it if two put it in opposite orders, each by more than any stated margin, and it's otherwise too close to tell if one is within that margin. Signs are counted likewise. A percentage is null where the mean size is within the margin. Agreement between methods doesn't show that they're right.", "quantities": [{"quantity": "Al 2p3/2 binding energy from the clean face's vacuum level, in eV", "methods_and_checks": ["Plane-wave PAW DFT in VASP 6.6.1, as the difference of total energies with and without a core hole, corrected on a surface for the hole's periodic images. Each functional takes the same structure, which r²SCAN+rVV10 in our DFT code relaxed, mostly from a learned potential's proposal. Each element's binding energies are tied to one measured line, so the functionals' agreement on their size shows little, and it's their changes between members that test them. The runs have a frozen core, and on our test molecules r²SCAN's 2p shifts of Al, Si, P and S were on average 6 to 7% larger than all-electron PySCF's, by up to 0.6 eV, and some metals' were off by as large a share or more. A small shift whose initial- and final-state parts nearly cancel can be off by a larger one. A member with unlike atoms of an element gives the sort that its note names. Unless the quantity names an element, that atom can be of another element from one member to the next, as the one that binds comes first. Outside metals each face has its own zero, its vacuum level, so a change of binding energy between faces includes that of their potentials, and spectra wouldn't show it as it stands. Members can differ in their site and coverage, and their own records have the known errors."], "members": [{"member": "H₂O", "note": "2p3/2 of Al in C2H6AlO, bonded to O and C, and to 2 O of the surface; its sort is unchecked against measurements", "r²SCAN": 79.53, "HSE06": 79.51, "PBEsol": 79.38}, {"member": "NH₃", "note": "2p3/2 of Al in C2H7AlN, bonded to N and C, and to 2 O of the surface; its sort is unchecked against measurements", "r²SCAN": 79.34, "HSE06": 79.31, "PBEsol": 79.2}], "agreement": {"margin": 0.1, "all methods": {"on_each_member's_sign": {"agree": 2, "disagree": 0}, "on_each_pair's_order": {"agree": 1, "disagree": 0}}, "HSE06 against r²SCAN": {"on_each_member's_sign": {"agree": 2, "disagree": 0}, "on_each_pair's_order": {"agree": 1, "disagree": 0}, "mean_difference": -0.025, "mean_absolute_difference_as_percent_of_the_mean_size": 0.0, "mean_absolute_difference_in_changes_between_members_as_percent_of_their_mean_size": 5.3}, "PBEsol against r²SCAN": {"on_each_member's_sign": {"agree": 2, "disagree": 0}, "on_each_pair's_order": {"agree": 1, "disagree": 0}, "mean_difference": -0.145, "mean_absolute_difference_as_percent_of_the_mean_size": 0.2, "mean_absolute_difference_in_changes_between_members_as_percent_of_their_mean_size": 5.3}}}, {"quantity": "C 1s binding energy from the clean face's vacuum level, in eV", "methods_and_checks": ["Plane-wave PAW DFT in VASP 6.6.1, as the difference of total energies with and without a core hole, corrected on a surface for the hole's periodic images. Each functional takes the same structure, which r²SCAN+rVV10 in our DFT code relaxed, mostly from a learned potential's proposal. Each element's binding energies are tied to one measured line, so the functionals' agreement on their size shows little, and it's their changes between members that test them. The runs have a frozen core, and on our test molecules r²SCAN's 2p shifts of Al, Si, P and S were on average 6 to 7% larger than all-electron PySCF's, by up to 0.6 eV, and some metals' were off by as large a share or more. A small shift whose initial- and final-state parts nearly cancel can be off by a larger one. A member with unlike atoms of an element gives the sort that its note names. Unless the quantity names an element, that atom can be of another element from one member to the next, as the one that binds comes first. Outside metals each face has its own zero, its vacuum level, so a change of binding energy between faces includes that of their potentials, and spectra wouldn't show it as it stands. Members can differ in their site and coverage, and their own records have the known errors."], "members": [{"member": "H₂O", "note": "1s of C in C2H6AlO, bonded to 2 H, C and Al; its sort is unchecked against measurements", "r²SCAN": 289.06, "HSE06": 289.13, "PBEsol": 289.19}, {"member": "NH₃", "note": "1s of C in C2H7AlN, bonded to 2 H, C and Al; its sort is unchecked against measurements", "r²SCAN": 288.98, "HSE06": 289.04, "PBEsol": 289.11}], "agreement": {"margin": 0.1, "all methods": {"on_each_member's_sign": {"agree": 2, "disagree": 0}, "on_each_pair's_order": {"agree": 0, "disagree": 0, "too_close_to_tell": 1}}, "HSE06 against r²SCAN": {"on_each_member's_sign": {"agree": 2, "disagree": 0}, "on_each_pair's_order": {"agree": 0, "disagree": 0, "too_close_to_tell": 1}, "mean_difference": 0.065, "mean_absolute_difference_as_percent_of_the_mean_size": 0.0, "mean_absolute_difference_in_changes_between_members_as_percent_of_their_mean_size": null}, "PBEsol against r²SCAN": {"on_each_member's_sign": {"agree": 2, "disagree": 0}, "on_each_pair's_order": {"agree": 0, "disagree": 0, "too_close_to_tell": 1}, "mean_difference": 0.13, "mean_absolute_difference_as_percent_of_the_mean_size": 0.0, "mean_absolute_difference_in_changes_between_members_as_percent_of_their_mean_size": null}}}, {"quantity": "shift from the substrate's own line, of a surface atom that the species has changed, in eV", "methods_and_checks": ["Plane-wave PAW DFT in VASP 6.6.1, as the difference of total energies with and without a core hole, corrected on a surface for the hole's periodic images. Each functional takes the same structure, which r²SCAN+rVV10 in our DFT code relaxed, mostly from a learned potential's proposal. Each element's binding energies are tied to one measured line, so the functionals' agreement on their size shows little, and it's their changes between members that test them. The runs have a frozen core, and on our test molecules r²SCAN's 2p shifts of Al, Si, P and S were on average 6 to 7% larger than all-electron PySCF's, by up to 0.6 eV, and some metals' were off by as large a share or more. A small shift whose initial- and final-state parts nearly cancel can be off by a larger one. A member with unlike atoms of an element gives the sort that its note names. Unless the quantity names an element, that atom can be of another element from one member to the next, as the one that binds comes first. Outside metals each face has its own zero, its vacuum level, so a change of binding energy between faces includes that of their potentials, and spectra wouldn't show it as it stands. Members can differ in their site and coverage, and their own records have the known errors."], "members": [{"member": "H₂O", "note": "1s of surface O bonded to Si, and to Al of the species; its sort is unchecked against measurements", "r²SCAN": -1.21, "HSE06": -1.25, "PBEsol": -1.17}, {"member": "NH₃", "note": "1s of surface O bonded to Si, and to Al of the species; its sort is unchecked against measurements", "r²SCAN": -1.31, "HSE06": -1.34, "PBEsol": -1.26}], "agreement": {"margin": 0.1, "all methods": {"on_each_member's_sign": {"agree": 2, "disagree": 0}, "on_each_pair's_order": {"agree": 0, "disagree": 0, "too_close_to_tell": 1}}, "HSE06 against r²SCAN": {"on_each_member's_sign": {"agree": 2, "disagree": 0}, "on_each_pair's_order": {"agree": 0, "disagree": 0, "too_close_to_tell": 1}, "mean_difference": -0.035, "mean_absolute_difference_as_percent_of_the_mean_size": 2.8, "mean_absolute_difference_in_changes_between_members_as_percent_of_their_mean_size": 10.0}, "PBEsol against r²SCAN": {"on_each_member's_sign": {"agree": 2, "disagree": 0}, "on_each_pair's_order": {"agree": 0, "disagree": 0, "too_close_to_tell": 1}, "mean_difference": 0.045, "mean_absolute_difference_as_percent_of_the_mean_size": 3.6, "mean_absolute_difference_in_changes_between_members_as_percent_of_their_mean_size": 10.0}}}]}